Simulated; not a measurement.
{"formula": "C16H8Cl2CuN2O4", "space_group": "P2_1", "property": "Bader charges", "method": {"name": "r²SCAN+rVV10, with Bader's analysis of the density", "program": "our DFT code", "known_error": "In our tests on over 100 crystals, our DFT code's and VASP's mean charges of an element differed by 0.01 e in the median, and by about 0.3 e at most, in perchlorates, where our DFT code's match a calculation with all the electrons."}, "notes": ["Sites are numbered by element in the order of the structure's list, and are given only where an element's atoms differ by 0.05 e or more.", "A Bader charge is not an oxidation state: in a salt it's usually smaller, and in an alloy it also counts how the atoms share the space.", "Our own script averages the atoms' charges, and gives any maximum of the density on a bond between two like atoms of a non-metal or metalloid to those atoms.", "The remaining notes are on the crystal's structure and ground state.", "Without a U, the gap in r²SCAN+rVV10 of a compound with moments on an open d shell can be several times too narrow.", "r²SCAN+rVV10 can choose the wrong magnetic order, or give one to a crystal that really has none."], "caution": "The crystal's structure or ground state is in some doubt; see the notes after the results.", "structure": {"cell": {"a": 5.161, "b": 17.159, "c": 8.071, "beta": 91.15}, "sites": [["N", "2a", 0.0255, 0, 0.256], ["N", "2a", 0.1305, 0.8565, 0.184], ["H", "2a", 0.0198, 0.76, 0.0494], ["H", "2a", 0.0317, 0.1822, 0.405], ["H", "2a", 0.2168, 0.5932, 0.7855], ["H", "2a", 0.2881, 0.2407, 0.6453], ["H", "2a", 0.3897, 0.6784, 0.1564], ["H", "2a", 0.3539, 0.3753, 0.555], ["H", "2a", 0.4313, 0.1286, 0.55], ["H", "2a", 0.4408, 0.4925, 0.4985], ["Cu", "2a", 0.138, 0.4281, 0.8993], ["C", "2a", 0.0457, 0.5737, 0.7176], ["C", "2a", 0.0531, 0.9527, 0.7312], ["C", "2a", 0.0938, 0.1223, 0.3886], ["C", "2a", 0.1284, 0.8666, 0.6898], ["C", "2a", 0.1623, 0.7824, 0.1377], ["C", "2a", 0.2136, 0.9949, 0.8465], ["C", "2a", 0.2391, 0.971, 0.3328], ["C", "2a", 0.2988, 0.8899, 0.2923], ["C", "2a", 0.3141, 0.0927, 0.4676], ["C", "2a", 0.3539, 0.8356, 0.77], ["C", "2a", 0.3683, 0.738, 0.1976], ["C", "2a", 0.3885, 0.0162, 0.44], ["C", "2a", 0.4342, 0.9621, 0.9176], ["C", "2a", 0.455, 0.2725, 0.6929], ["C", "2a", 0.4947, 0.3794, 0.123], ["C", "2a", 0.4889, 0.3493, 0.6438], ["O", "2a", 0.0095, 0.3312, 0.4103], ["O", "2a", 0.1415, 0.4795, 0.3374], ["O", "2a", 0.2907, 0.3539, 0.0479], ["O", "2a", 0.4137, 0.496, 0.9783], ["Cl", "2a", 0.1422, 0.0919, 0.8849], ["Cl", "2a", 0.4406, 0.74, 0.735]], "relaxed_in": "r²SCAN+rVV10", "starting_structure": "a measured one from the Crystallography Open Database"}, "values": {"mean_charges_e": {"N": -1.33, "H": 0.12, "Cu": 1.13, "C": 0.36, "O": -1.18, "Cl": -0.24}, "charges_of_unlike_sites_e": {"H1": 0.12, "H2": 0.13, "H3": 0.12, "H4": 0.09, "H5": 0.11, "H6": 0.16, "H7": 0.08, "H8": 0.16, "C1": 0.53, "C2": 1.0, "C3": 0.0, "C4": 1.01, "C5": 0.53, "C6": 0.03, "C7": 0.52, "C8": 0.51, "C9": -0.01, "C10": 0.07, "C11": 0.0, "C12": -0.01, "C13": 0.82, "C14": -0.01, "C15": 0.8, "C16": -0.02}, "mean_basin_volumes_Å3": {"N": 12.1, "H": 5.9, "Cu": 11.0, "C": 9.1, "O": 15.9, "Cl": 29.8}}, "ground_state": {"method": "r²SCAN+rVV10", "program": "our DFT code", "energy_above_hull_meV_per_atom": 318, "magnetic_order": "ferromagnetic", "kind_of_order_is_decided_in_this_method": false}, "notes_on_the_results": {"notes": ["The remaining notes are on the crystal's structure and ground state.", "Its volume ends 6% smaller than in the measured structure from which it began. The calculation leaves out thermal and zero-point expansion.", "The magnetic order is undecided, since the lowest states are too close to rank with confidence."]}, "run_times": {"this_property": ["Our DFT code, r²SCAN+rVV10 single point with Bader charges (66 atoms, 56 k-points, spin-polarised): 2.9 min on 16 vCPUs (Intel Xeon)."]}}